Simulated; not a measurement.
{"formula": "Rh2NbIn", "space_group": "P4/mmm", "property": "optical response and colour of a metal", "method": {"name": "r²SCAN", "program": "dft", "known_error": "In our tests on 21 metals, its reflectance near 633 nm missed the measured one by 4 percentage points in the median, but by 19 to 28 in copper, TiN and AuAl₂, and in an earlier test by 38 in VN."}, "notes": ["The spectrum is that of independent particles, without local fields or spin–orbit coupling. The free electrons' damping isn't calculated, but taken as 0.1 eV. The transitions between bands are smeared by 0.1 eV, and their lifetimes, which would smooth peaks and dips, are left out.", "A reflectance is a flat surface's at normal incidence, and the colour is that of its mirror reflection in daylight. They and ε are means over polarisations. The film is free-standing and has that mean ε, and the sunlight is AM1.5G. The sphere is far smaller than the wavelength, and a value for a range is a mean over photon energy.", "The lowest plasmon is taken as the first energy at which ε₁ rises through zero with an ε₂ under 2, or under 5 if that zero is sharp. The strongest peak of energy loss can lie far higher. Over 8 eV ε₁ often grazes zero, so the plasmon can be many eV wide, and another zero could have counted. Its energy hasn't been tested against measurement."], "caution": "The crystal's structure or ground state is in some doubt; see the notes after the results.", "structure": {"cell": {"a": 2.955, "c": 7.371}, "sites": [["Rh", "2g", 0, 0, 0.2447], ["Nb", "1c", 0.5, 0.5, 0], ["In", "1d", 0.5, 0.5, 0.5]], "relaxed_in": "r²SCAN", "starting_structure": "a calculated one from the Alexandria database"}, "values": {"unscreened_plasma_energy_of_free_electrons_eV": 5.59, "least_unscreened_plasma_energy_over_polarisations_eV": 5.29, "polarisation_of_plasmon_and_onset": "along c", "lowest_plasmon_eV": 12.14, "interband_onset_eV": null, "reflectance_percent": {"450 nm": 55, "550 nm": 56, "633 nm": 61, "650 nm": 61}, "permittivity_at_633_nm": {"ε1": -0.19, "ε2": 25}, "interband_ε2": {"0.5 eV": 27, "0.75 eV": 31, "1 eV": 31, "1.25 eV": 34, "1.5 eV": 30, "2 eV": 25, "3 eV": 14, "5 eV": 11}, "plasmonic_quality_−ε1/ε2_at_633_nm": 0.01, "colour_CIELAB": {"L*": 80, "a*": 4, "b*": 3, "C*": 5}, "sunlight_absorbed_by_an_opaque_piece_percent": 40, "daylight_through_a_10_nm_film_percent": 20, "width_of_hyperbolic_range_eV": 0.0, "absorption_of_a_small_sphere_in_water_um2_per_um3": {"400 to 700 nm": 13, "700 to 1350 nm": 4.3}, "mean_interband_ε2_from_800_to_2500_nm": 31}, "ground_state": {"method": "r²SCAN", "program": "dft", "energy_above_hull_meV_per_atom": 28, "magnetic_order": "none"}, "notes_on_the_results": {"notes": ["The free electrons' plasma energy is 5.59 eV (5.3 across c and 6.2 along c). The plasmon is given for light polarised along c, where the crystal conducts best. That polarisation's ε₁ first rises through zero at 2.87 eV, but with an ε₂ of 13 that is too damped to count as a plasmon. The lowest zero that is sharp, or has little loss, is the plasmon at 12.14 eV.", "Up to 8 eV, the mean ε₂ of the transitions between bands has local peaks of 34 at 1.2 eV and 16 at 4.0 eV. For light polarised along c, the ε₂ of the transitions between bands is already over 1 at 0.3 eV, the lowest energy that is looked at, so no onset is given. A clear window, in which it stays under 1 just above the plasmon, is looked for only where the plasmon lies under 5 eV.", "At 633 nm, by axis, ε is 6.9 + 29i across c and −14 + 18i along c. Depending on the polarisation, it reflects 56% across c and 70% along c, a contrast of 14 points.", "The absorption of a small sphere of it in water has no strong, clear peak between 0.5 and 5 eV, but rises to 48 μm² per μm³ by 5 eV. The sphere's plasmon needs ε₁ near −3.5 and a small ε₂.", "From 0.98 eV to 2.64 eV, ε₁ is negative for one polarisation and positive for another, and that is the widest of several such stretches. But to count as hyperbolic it has to be larger in size than ε₂ in both, and no such range is 0.05 eV wide. Within that stretch it comes nearest at 1.88 eV, where ε is 8.3 + 27i across c and −17 + 22i along c.", "The remaining notes are on the crystal's structure and ground state.", "The crystal lies 28 meV per atom above another structure of this formula, one from OQMD in space group I4/mmm."]}, "run_times": {"this_property": ["r²SCAN single point with independent-particle optics (4 atoms, 968 k-points, 484-point k-mesh for the optics, 67 bands, k·p interpolation between the k-points): 44 s on 4 vCPUs (Intel Xeon)."]}}